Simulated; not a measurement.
{"series": "Splitting the dimer of MMe3, in the gas", "what_changes": "the central atom, M", "about": "These values are gathered from the members' own records, and the series may have further members that aren't given here. A pair of members is compared in the methods that have both. The methods disagree on it if two put it in opposite orders, each by more than any stated margin, and it's otherwise too close to tell if one is within that margin. Signs are counted likewise. A percentage is null where the mean size is within the margin. Agreement between methods doesn't show that they're right.", "quantities": [{"quantity": "the reaction's enthalpy at 298 K, in kJ/mol", "methods_and_checks": ["Single points, in Gaussian bases, on PBE0-D3(BJ) structures, with shared vibrational and spin–orbit terms. CCSD(T) is in a triple-zeta basis, with MP2's correction to quadruple zeta. A member may never have been made. The check that follows covers only the members that are marked as within it. On 20 measured enthalpies of splitting dimers (halides of Li, Na, K, Al, Ga, In, Sn and Fe, and Al2Me6), ωB97M-V is off by a mean of 5 kJ/mol (3.1%), and passes the marks that were set beforehand."], "members": [{"member": "ScMe3", "note": "The dimer is bridged by 2 Me. ωB97M-V's reaction energy is 30 kJ/mol below CCSD(T)'s 247 (both electronic), so the main value is unsure.", "ωB97M-V": 209.3, "PBE0-D3(BJ)": 214.3, "r²SCAN-D4": 218.2, "ωB97M(2)": 224.4, "CCSD(T)": 239.6}, {"member": "YMe3", "note": "The dimer is bridged by 4 Me.", "ωB97M-V": 221.0, "PBE0-D3(BJ)": 223.6, "r²SCAN-D4": 226.3, "ωB97M(2)": 230.7, "CCSD(T)": 236.4}, {"member": "LaMe3", "note": "The dimer is bridged by 4 Me.", "ωB97M-V": 228.0, "PBE0-D3(BJ)": 220.9, "r²SCAN-D4": 223.0, "ωB97M(2)": 236.7, "CCSD(T)": 230.5}, {"member": "LuMe3", "note": "The dimer is bridged by 2 Me.", "ωB97M-V": 224.4, "PBE0-D3(BJ)": 219.2, "r²SCAN-D4": 227.4, "ωB97M(2)": 231.1, "CCSD(T)": 231.4}, {"member": "BMe3", "note": "The lowest dimer found is a loose pair, with no bonded bridge.", "ωB97M-V": 7.2, "PBE0-D3(BJ)": 7.8, "r²SCAN-D4": 6.7, "ωB97M(2)": 5.6, "CCSD(T)": 7.3}, {"member": "AlMe3", "note": "It's within the check. The dimer is bridged by 2 Me.", "ωB97M-V": 87.7, "PBE0-D3(BJ)": 97.3, "r²SCAN-D4": 98.6, "ωB97M(2)": 82.4, "CCSD(T)": 85.6}, {"member": "GaMe3", "note": "It's within the check. The dimer is bridged by 2 Me.", "ωB97M-V": 23.0, "PBE0-D3(BJ)": 27.3, "r²SCAN-D4": 33.3, "ωB97M(2)": 24.3, "CCSD(T)": 28.2}, {"member": "InMe3", "note": "It's within the check. The dimer is bridged by 2 Me.", "ωB97M-V": 35.7, "PBE0-D3(BJ)": 32.5, "r²SCAN-D4": 39.8, "ωB97M(2)": 34.7, "CCSD(T)": 36.1}], "agreement": {"margin": 4.0, "all methods": {"on_each_member's_sign": {"agree": 8, "disagree": 0}, "on_each_pair's_order": {"agree": 22, "disagree": 4, "too_close_to_tell": 2}}, "PBE0-D3(BJ) against ωB97M-V": {"on_each_member's_sign": {"agree": 8, "disagree": 0}, "on_each_pair's_order": {"agree": 25, "disagree": 0, "too_close_to_tell": 3}, "mean_difference": 0.825, "mean_absolute_difference_as_percent_of_the_mean_size": 3.6, "mean_absolute_difference_in_changes_between_members_as_percent_of_their_mean_size": 6.0}, "r²SCAN-D4 against ωB97M-V": {"on_each_member's_sign": {"agree": 8, "disagree": 0}, "on_each_pair's_order": {"agree": 25, "disagree": 0, "too_close_to_tell": 3}, "mean_difference": 4.62, "mean_absolute_difference_as_percent_of_the_mean_size": 4.6, "mean_absolute_difference_in_changes_between_members_as_percent_of_their_mean_size": 5.7}, "ωB97M(2) against ωB97M-V": {"on_each_member's_sign": {"agree": 8, "disagree": 0}, "on_each_pair's_order": {"agree": 26, "disagree": 0, "too_close_to_tell": 2}, "mean_difference": 4.2, "mean_absolute_difference_as_percent_of_the_mean_size": 4.8, "mean_absolute_difference_in_changes_between_members_as_percent_of_their_mean_size": 7.2}, "CCSD(T) against ωB97M-V": {"on_each_member's_sign": {"agree": 8, "disagree": 0}, "on_each_pair's_order": {"agree": 22, "disagree": 3, "too_close_to_tell": 3}, "mean_difference": 7.35, "mean_absolute_difference_as_percent_of_the_mean_size": 6.1, "mean_absolute_difference_in_changes_between_members_as_percent_of_their_mean_size": 10.1}}}]}